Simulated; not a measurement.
{"formula": "SrIn2Si2O8", "space_group": "P2_1/c", "property": "effective masses", "method": {"name": "r²SCAN without spin–orbit coupling or phonons, as the bare bands' conductivity masses, averaged over each edge's carriers at 300 K", "program": "The DFT code and BoltzTraP2 26.3.1", "known_error": "We have no test on bands as narrow as its holes', whose masses depend strongly on the functional, and whose real carriers often hop as small polarons, while in our tests the electrons' masses of 12 semiconductors were 8% off HSE06's."}, "notes": ["A carrier's mass is the harmonic mean over directions.", "The distance to the next band is the least at one k-point, among the states within 0.1 eV of the edge.", "Values are capped at 50 mₑ. A heavier mass is only rough, and the interpolation's noise can make it far too light.", "Coordinates of k are in the reciprocal axes of the conventional cell.", "The remaining notes are on the crystal's structure and ground state.", "The gap in r²SCAN is typically 20 to 30% too narrow, by our tests."], "structure": {"cell": {"a": 8.53, "b": 9.529, "c": 9.653, "beta": 93.48}, "sites": [["Sr", "4e", 0.251, 0.071, 0.0914], ["In", "4e", 0.0787, 0.6651, 0.0334], ["In", "4e", 0.4154, 0.0573, 0.7037], ["Si", "4e", 0.0472, 0.1051, 0.7477], ["Si", "4e", 0.4783, 0.7081, 0.0784], ["O", "4e", 0.037, 0.0157, 0.3541], ["O", "4e", 0.0647, 0.6376, 0.6256], ["O", "4e", 0.0576, 0.2373, 0.6401], ["O", "4e", 0.2176, 0.0587, 0.817], ["O", "4e", 0.3136, 0.617, 0.0516], ["O", "4e", 0.4199, 0.2115, 0.5579], ["O", "4e", 0.4461, 0.6314, 0.6236], ["O", "4e", 0.4319, 0.1136, 0.3003]], "relaxed_in": "r²SCAN", "starting_structure": "a calculated one from the Open Quantum Materials Database"}, "values": {"electron_mass_mₑ": 0.48, "electron_masses_by_direction_mₑ": {"at 9° from the normal to the bc plane": 0.49, "across that direction": 0.48}, "electron_density_of_states_mass_mₑ": 0.47, "effective_density_of_conduction_states_at_300_K_per_cm3": 8.2e+18, "conduction_bottom_at": "Γ", "distance_to_the_next_conduction_band_eV": 1.43, "hole_mass_mₑ": 5.9, "hole_masses_by_direction_mₑ": {"along c": 2.1, "along b": 27, "normal to the bc plane": "over 50"}, "hole_density_of_states_mass_mₑ": 12, "effective_density_of_valence_states_at_300_K_per_cm3": 1.1e+21, "valence_top_at": "zone-boundary point k = (0.5, 0.5, 0)", "distance_to_the_next_valence_band_eV": 0.0}, "ground_state": {"method": "r²SCAN", "program": "dft", "energy_above_hull_meV_per_atom": 72, "magnetic_order": "none"}, "notes_on_the_results": {"notes": ["The valence band comes within 0.02 eV of its top at Γ too.", "Holes, whose edge lies at the zone-boundary point k = (0.5, 0.5, 0): 2.14 mₑ along c, 27.3 along b and 580 normal to the bc plane, with a harmonic mean of 5.94. Their band comes within 0.02 eV of that edge at Γ, where the gap counts as direct. Their density-of-states mass, with all bands and valleys, is 12.2 mₑ. Two bands meet at the edge, to within 5 meV."]}, "run_times": {"this_property": ["r²SCAN single point with band energies, 6 runs (52 atoms, 16 k-points): from 17 s (bands at 1 k-point) to 2.3 min (bands at 320 k-points) on 16 vCPUs, summing to 7.7 min.", "BoltzTraP2, band interpolation and Boltzmann transport (52 atoms, 8 bands, 440 irreducible k-points): 4 s on 4 vCPUs (AMD EPYC).", "Together these used 2.1 vCPU-hours."]}}